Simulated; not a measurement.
{"formula": "RbCdBr2F", "space_group": "P2_1/m", "property": "effective masses", "method": {"name": "r²SCAN+rVV10 without spin–orbit coupling or phonons, as the bare bands' conductivity masses, averaged over each edge's carriers at 300 K", "program": "The DFT code and BoltzTraP2 26.3.1", "known_error": "We have no test on bands as narrow as its holes', whose masses depend strongly on the functional, and whose real carriers often hop as small polarons, while in our tests the electrons' masses of 12 semiconductors were 8% off HSE06's."}, "notes": ["A carrier's mass is the harmonic mean over directions.", "The distance to the next band is the least at one k-point, among the states within 0.1 eV of the edge.", "Values are capped at 50 mₑ. A heavier mass is only rough, and the interpolation's noise can make it far too light.", "Coordinates of k are in the reciprocal axes of the conventional cell.", "The remaining notes are on the crystal's structure and ground state.", "The gap of a halide in r²SCAN+rVV10 is typically 25 to 35% too narrow, by our tests."], "values": {"electron_mass_mₑ": 0.4, "electron_masses_by_direction_mₑ": {"along b": 0.31, "at 3° from [10−1]": 0.45, "at 3° from [101]": 0.48}, "electron_density_of_states_mass_mₑ": 0.4, "effective_density_of_conduction_states_at_300_K_per_cm3": 6.3e+18, "conduction_bottom_at": "Γ", "distance_to_the_next_conduction_band_eV": 0.91, "hole_mass_mₑ": 5.0, "hole_masses_by_direction_mₑ": {"along b": 2.0, "along c": 9.5, "normal to the bc plane": "over 50"}, "hole_density_of_states_mass_mₑ": 13, "effective_density_of_valence_states_at_300_K_per_cm3": 1.2e+21, "valence_top_at": "near k = (0, 0.2, 0)", "distance_to_the_next_valence_band_eV": 0.1}, "structure": {"cell": {"a": 7.759, "b": 4.202, "c": 8.624, "beta": 104.94}, "sites": [["Rb", "2e", 0.1314, 0.25, 0.3464], ["Cd", "2e", 0.351, 0.25, 0.8161], ["Br", "2e", 0.5874, 0.25, 0.3669], ["Br", "2e", 0.716, 0.25, -0.0228], ["F", "2e", 0.081, 0.25, 0.6748]], "relaxed_in": "r²SCAN+rVV10", "starting_structure": "a calculated one from the Alexandria database"}, "ground_state": {"method": "r²SCAN+rVV10", "program": "dft", "energy_above_hull_meV_per_atom": 41, "magnetic_order": "none"}, "notes_on_the_results": {"notes": ["Holes, whose edge lies at a point near k = (0, 0.2, 0): 2.05 mₑ along b, 9.46 along c and 190 normal to the bc plane, with a harmonic mean of 5.01. Their density-of-states mass, with all bands and valleys, is 13.3 mₑ. At the edge's own wavevector, the next band lies 0.35 eV lower. Among the states within 0.1 eV of the edge, that vertical distance falls to about 0.10 eV."]}, "run_times": {"this_property": ["r²SCAN+rVV10 single point with band energies, 5 runs (10 atoms, 36 k-points): from 6 s (bands at 256 k-points) to 20 s (bands at 296 k-points) on 16 vCPUs, summing to 55 s.", "r²SCAN+rVV10 single point with band energies, 2 runs (10 atoms, 36 k-points): 8 s (bands at 22 k-points) and 13 s (bands at 1 k-point) on 4 vCPUs (Intel Xeon).", "BoltzTraP2, band interpolation and Boltzmann transport (10 atoms, 5 bands, 597 irreducible k-points): 26 s on 4 vCPUs (Intel Xeon).", "Together these used 18 vCPU-minutes."]}}